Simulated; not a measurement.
{"formula": "La3BiS6", "space_group": "R-3", "property": "surface energy and band edges", "of": {"face": "(1 0 -1 1)", "terminations": ["S, with LaS at 0.13 Å beneath it as cut", "S, with La at 0.54 Å, S at 1.06 Å, S at 1.86 Å and La at 2.09 Å beneath it as cut"]}, "method": {"name": "r²SCAN+rVV10 on a slab", "program": "dft"}, "notes": ["The cut breaks 8.5 La–S (2.85 to 2.95 Å) and 1.4 Bi–S (2.80 Å) bonds per nm², for the two new faces together.", "The slab's two sides differ, so its energy and stress are their means, and any pair of numbers is in the order of the terminations.", "The slab is bare and stoichiometric. A learned potential (PET-OMat) chose its cut.", "The values leave out spin–orbit coupling.", "The remaining notes are on the crystal's structure and ground state.", "Without spin–orbit coupling, the gap in r²SCAN+rVV10 of a compound of Pb, Bi or Po can be far wider than the real one, as it is in PbTe and Bi₂Te₃.", "With spin–orbit coupling a gap in r²SCAN+rVV10 is usually too narrow, so it needn't be nearer the real one than the gap without."], "caution": "Some of these results are doubtful; see the notes after them.", "values": {"mean_surface_energy_J_per_m2": null, "ionisation_energy_eV": null, "electron_affinity_eV": null}, "structure": {"cell": {"a": 11.995, "c": 14.15}, "sites": [["La", "18f", 0.0471, 0.2689, 0.2036], ["Bi", "3a", 0, 0, 0], ["Bi", "3b", 0, 0, 0.5], ["S", "18f", 0.0222, 0.2124, 0.4009], ["S", "18f", 0.031, 0.1912, 0.876]], "relaxed_in": "r²SCAN+rVV10", "starting_structure": "a calculated one from the Alexandria database", "slab": {"atoms": 60, "thickness_A": 25.1, "surface_cell": {"a": 8.38, "b": 8.38, "gamma": 91.4}}}, "ground_state": {"method": "r²SCAN+rVV10", "program": "dft", "energy_above_hull_meV_per_atom": 78, "magnetic_order": "none"}, "notes_on_the_results": {"notes": ["As cut, the slab has an electric field inside, from a polar cut or from charge that passes between its sides, and it wasn't relaxed. Another termination of this face needn't have one. Such a field tilts a slab's levels, and makes its energy depend on its thickness. So its figures are unreliable, and none is given as a value."], "on_the_method": {"known_error": "None applies, since it gives no value."}}, "run_times": {"this_property": ["The learned potential PET-OMat, first guess at the structure, which DFT may not use (20 atoms): 7 s on 4 vCPUs (AMD EPYC).", "The learned potential PET-OMat, screening and relaxations of candidate slabs, 4 runs (at most 128 atoms): from 43 s (1 face) to 6.9 min (14 faces) on 16 vCPUs (Intel Xeon), summing to 9.6 min.", "r²SCAN+rVV10 relaxation in a fixed cell, 4 runs (2 k-points, cell with vacuum): from 62 s (80 atoms, 7 steps) to 5.1 min (100 atoms, 16 steps) on 16 vCPUs (Intel Xeon), summing to 10 min.", "r²SCAN+rVV10 single point, 11 runs: from 9 s (20 atoms, 44 k-points) to 7.0 min (60 atoms, 49 k-points, cell with vacuum) on 16 vCPUs, summing to 22 min.", "r²SCAN+rVV10 single point, 2 runs (20 atoms): 15 s (3×3×3 k-mesh) and 29 s (30 k-points) on 4 vCPUs (Intel Xeon).", "r²SCAN+rVV10 single point with band energies (120 atoms, 3 k-points, bands at 11 k-points, cell with vacuum): 4.5 min on 16 vCPUs (Intel Xeon).", "r²SCAN+rVV10 single point with band energies (20 atoms, 3×3×3 k-mesh, bands at 1 k-point): 16 s on 4 vCPUs (Intel Xeon).", "HSE06 single point with band energies (20 atoms, 3×3×3 k-mesh, bands at 1 k-point): 51 s on 16 vCPUs (Intel Xeon).", "Together these used 13 vCPU-hours.", "These runs were for 5 cuts of its faces together."]}}